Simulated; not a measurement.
{"formula": "AgUO2(AsO4)", "space_group": "P-1", "property": "electric field gradients and quadrupole couplings", "method": {"name": "r²SCAN", "program": "dft", "known_error": "In our tests on 74 crystals, 83 quadrupole couplings of various elements lay typically 10% from the measured ones, and within 25% four times in five, though small ones can be far off."}, "notes": ["The gradients are for atoms at rest. Vzz is the tensor's principal value of largest size. A coupling is the size of eQVzz/h, for the isotope's tabulated quadrupole moment Q (Stone, IAEA, INDC(NDS)-0833, 2021). A site's number counts its element's sites in the structure's order. The gradients are calculated with harder PAW data than usual, which can change the gradients at elements other than U by about a tenth.", "Spin–orbit coupling is left out, which can move the gradients at and beside U. In our tests it moved some heavy elements' by next to nothing, and Bi's in Bi₂Se₃ by over half.", "The remaining notes are on the crystal's structure and ground state.", "Where empty 5f levels set the gap, that in r²SCAN can be far narrower than a hybrid functional's, and we haven't tested it against measurement.", "With spin–orbit coupling a gap in r²SCAN is usually too narrow, so it needn't be nearer the real one than the gap without."], "caution": "Some of these results are doubtful; see the notes after them.", "values": {"sites": {"Ag": {"Vzz_1e21_V_per_m2": -4.74, "asymmetry": 0.88}, "U1": {"Vzz_1e21_V_per_m2": 82.8, "asymmetry": 0.09, "Vzz_axis": "towards a neighbouring O"}, "U2": {"Vzz_1e21_V_per_m2": 76.5, "asymmetry": 0.36, "Vzz_axis": "towards a neighbouring O"}, "As": {"Vzz_1e21_V_per_m2": 1.58, "asymmetry": 0.61, "isotope": "75As", "quadrupole_coupling_size_MHz": 11.9, "highest_NQR_line_MHz": 6.32}, "O1": {"Vzz_1e21_V_per_m2": 1.63, "asymmetry": 0.62, "isotope": "17O", "quadrupole_coupling_size_MHz": 1.01, "highest_NQR_line_MHz": 0.284}, "O2": {"Vzz_1e21_V_per_m2": 2.56, "asymmetry": 0.13, "isotope": "17O", "quadrupole_coupling_size_MHz": 1.58, "highest_NQR_line_MHz": 0.473}, "O3": {"Vzz_1e21_V_per_m2": 12.1, "asymmetry": 0.23, "isotope": "17O", "quadrupole_coupling_size_MHz": 7.47, "highest_NQR_line_MHz": 2.22}, "O4": {"Vzz_1e21_V_per_m2": 12.6, "asymmetry": 0.14, "isotope": "17O", "quadrupole_coupling_size_MHz": 7.82, "highest_NQR_line_MHz": 2.34}, "O5": {"Vzz_1e21_V_per_m2": 12.8, "asymmetry": 0.48, "isotope": "17O", "quadrupole_coupling_size_MHz": 7.93, "highest_NQR_line_MHz": 2.28}, "O6": {"Vzz_1e21_V_per_m2": 12.7, "asymmetry": 0.23, "isotope": "17O", "quadrupole_coupling_size_MHz": 7.88, "highest_NQR_line_MHz": 2.34}}}, "structure": {"cell": {"a": 5.493, "b": 5.846, "c": 9.547, "alpha": 92.22, "beta": 80.5, "gamma": 77.06}, "sites": [["Ag", "2i", 0.1041, 0.5292, 0.2095], ["U", "1a", 0, 0, 0], ["U", "1h", 0.5, 0.5, 0.5], ["As", "2i", 0.4308, 0.9851, 0.2677], ["O", "2i", 0.184, 0.6975, -0.0135], ["O", "2i", 0.1957, 0.569, 0.6173], ["O", "2i", 0.2438, 0.102, 0.1515], ["O", "2i", 0.2639, 0.0982, 0.8156], ["O", "2i", 0.3388, 0.749, 0.335], ["O", "2i", 0.3895, 0.1972, 0.3988]], "relaxed_in": "r²SCAN", "starting_structure": "a guess, made by putting other elements into another crystal's structure, and relaxing or resizing it with learned potentials"}, "ground_state": {"method": "r²SCAN", "program": "dft", "energy_above_hull_meV_per_atom": 0, "magnetic_order": "none"}, "notes_on_the_results": {"notes": ["Where the asymmetry is near 1, Vzz's sign and axis say little."]}, "run_times": {"this_property": ["r²SCAN single point with electric field gradients (18 atoms, 140 k-points, 800 eV cutoff): 41 s on 16 vCPUs (Intel Xeon)."]}}